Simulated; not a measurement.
{"formula": "KBH4", "space_group": "P4_2/nmc", "property": "relaxed structure and ground state", "method": {"name": "r²SCAN", "program": "VASP 6.6.1", "in_general": "The crystal is relaxed with density functional theory in VASP, a plane-wave PAW code, using r²SCAN, a meta-GGA functional, with spin. DFT starts from a learned potential's guess (PET-MAD or PET-OMat) where that lies near the starting structure, and from the starting structure too where the guess goes far. A few collinear magnetic orders are tried wherever a moment survives, and the relaxation keeps the starting symmetry unless such an order lowers it. All this is at 0 K, for perfectly ordered crystals, without zero-point energy, spin–orbit coupling, a Hubbard U or long-range dispersion forces. VASP gives the energies, forces and stresses, and our own optimiser moves the atoms and the cell, with the stress corrected for the finite cutoff.", "caveats": ["At room temperature it is cubic, with its BH₄ ions oriented at random. This is the ordered tetragonal form that it takes when cold."]}, "structure": {"origin_choice": 2, "cell": {"a": 4.676, "c": 6.556}, "sites": [["K", "2a", 0.75, 0.25, 0.75], ["B", "2b", 0.75, 0.25, 0.25], ["H", "8g", 0.25, 0.5362, 0.6423]], "relaxed_in": "r²SCAN", "starting_structure": "a measured one, of the deuterated compound, from the Crystallography Open Database", "before_relaxation": {"space_group": "P4_2/nmc", "origin_choice": 2, "cell": {"a": 4.684, "c": 6.571}, "sites": [["K", "2a", 0.75, 0.25, 0.75], ["B", "2b", 0.75, 0.25, 0.25], ["H", "8g", 0.25, 0.54, 0.644]]}}, "values": {"volume_Å3_per_atom": 11.95, "density_g_per_cm3": 1.25, "formation_energy_eV_per_atom": -0.456, "cohesive_energy_eV_per_atom": 3.18, "band_gap_eV": 6.55, "least_direct_gap_eV": 6.57, "magnetic_order": "none"}, "measured": ["Measured at an unlisted temperature: a = 4.684 Å and c = 6.571 Å (Renaudin et al., Journal of Alloys and Compounds 375, 98, 2004; COD 1533050). That crystal had deuterium in place of hydrogen. The relaxed volume is 0.6% smaller. In the measured cell, the relaxed fractional coordinates put every atom within 0.03 Å of its measured place."], "notes_on_the_results": {"notes": ["Relaxed KBH₄: space group P4_2/nmc, 12 atoms in the primitive cell, 11.95 Å³ per atom, 1.25 g/cm³", "Neighbours: K has 12 H (4 at 2.76 and 8 at 2.79 Å). B has 4 H at 1.22 Å. H has 1 B at 1.22 Å and 3 K (1 at 2.76 and 2 at 2.79 Å).", "Formation energy: −0.456 eV per atom, from bcc K (space group Im-3m), α-rhombohedral B (space group R-3m) and H₂ molecules.", "Cohesive energy: 3.18 eV per atom, from free atoms. The elements' own are K 0.85, B 6.16, H 2.33.", "Magnetism: no moments survive from a start with parallel spins.", "Band gap (r²SCAN): 6.55 eV, indirect, from Γ to M. The least direct gap is 6.57 eV, at a point near k = (0, 0, 0.17). Here k is in the reciprocal axes of the conventional cell."]}, "run_times": {"this_calculation": ["VASP, r²SCAN single point, 2 runs (12 atoms): 43 s (150 k-points) and 45 s (36 k-points, spin-polarised, light settings) on 4 vCPUs (AMD EPYC).", "The learned potential PET-OMat, finite-difference Hessian to precondition DFT's relaxation (12 atoms): 9 s on 4 vCPUs (AMD EPYC).", "VASP, r²SCAN relaxation (12 atoms, 36 k-points, 3 steps): 88 s on 4 vCPUs (AMD EPYC).", "VASP, r²SCAN single point with band energies (12 atoms, 64 k-points, bands at 94 k-points): 1.8 min on 4 vCPUs (AMD EPYC).", "Together these used 19 vCPU-minutes."]}}